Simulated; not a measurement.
{"formula": "CoIrTe6", "space_group": "R-3", "property": "orbital make-up of the electronic states", "method": {"name": "r²SCAN, with Löwdin's projections of the states", "program": "our DFT code", "known_error": "In our tests on 61 crystals, our DFT code and VASP agreed within 0.05 eV on a centre and 1 point on a share nine times in ten, but another choice of orbitals often changes a share by 10 to 60% of itself, and typically moves a centre by 0.1 eV, or by 0.3 for an early metal's d and 0.7 for a metal's p."}, "notes": ["Our DFT code projects the states on free atoms' orbitals, made orthogonal by Löwdin's method, and our own script averages over energy, so counts and shares are approximate.", "A shell's centre is the mean energy of the middle 80% of its filled states, over all its element's atoms, and its marks are the means around their 10% and 90% points. Its count includes its share of the bonds, so a formally empty shell has one too.", "Energies are from the Fermi level, and states are counted down to −12 eV, or −17 for Te 5s and Te 5p. A shell may have gaps between its marks, so its centre is a mean and needn't be a level. Weight in a distant band can pull a mark far out, and the centre too.", "Densities of states are of both spins, and are converged to about 5%, except beside narrow peaks and in dips. Those at the Fermi level are averaged over about 0.1 eV, so beside a steep edge they take in its tail.", "The rest of the states lies in shells that aren't named, such as most elements' outer s, or in no orbital, as between the atoms. Most metals' empty p shells aren't projected on, so their neighbours' counts and shares take in part of that weight.", "These states are calculated without spin–orbit coupling, which would split Ir 5d and Te 5p."], "values": {"filled_shells": {"Co 3d": {"electrons_per_atom": 8.0, "centre_eV": -1.98, "lower_mark_eV": -3.8, "upper_mark_eV": -1.0}, "Ir 5d": {"electrons_per_atom": 8.1, "centre_eV": -3.26, "lower_mark_eV": -5.5, "upper_mark_eV": -1.5}, "Te 5s": {"electrons_per_atom": 1.9, "centre_eV": -11.67, "lower_mark_eV": -13.2, "upper_mark_eV": -7.2}, "Te 5p": {"electrons_per_atom": 4.1, "centre_eV": -3.48, "lower_mark_eV": -6.4, "upper_mark_eV": -0.9}}, "states_at_the_fermi_level_per_eV_per_atom": 0.37, "mean_states_per_eV_per_atom_in_ranges_from_the_fermi_level": {"−1.5 to 0 eV": 0.68, "−0.3 to 0 eV": 0.43, "0 to 0.3 eV": 0.37, "0 to 1.5 eV": 0.59}, "shares_at_the_fermi_level_percent": {"Te 5p": 68, "Co 3d": 13, "Ir 5d": 10, "Te 5s": 5, "the rest": 3}, "states_at_the_fermi_level_per_eV_per_atom_of_its_element": {"Co 3d": 0.4, "Ir 5d": 0.31, "Te 5s": 0.025, "Te 5p": 0.34}}, "structure": {"cell": {"a": 6.509, "c": 15.894}, "sites": [["Co", "3a", 0, 0, 0], ["Ir", "3b", 0, 0, 0.5], ["Te", "18f", 0.0093, 0.316, 0.7487]], "relaxed_in": "r²SCAN", "starting_structure": "a calculated one from the Alexandria database"}, "ground_state": {"method": "r²SCAN", "program": "our DFT code", "energy_above_hull_meV_per_atom": 96, "magnetic_order": "none"}, "notes_on_the_results": {"notes": ["Within 1.5 eV of the Fermi level the density of states, per eV and atom and averaged over about 0.1 eV, is highest (1.32) at the lower end of that range. Within 1.5 eV of the Fermi level it is lowest (0.34) at +0.05 eV."]}, "run_times": {"this_property": ["Our DFT code, r²SCAN single point with density of states (8 atoms, 7×7×7 k-mesh, 13×13×13 k-mesh for the density of states): 27 s on 16 vCPUs (AMD EPYC)."]}}